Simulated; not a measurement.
{"material": "amorphous Sn₀.₉Al₀.₁O₁.₉₅ on GaN", "family": "amorphous insulators on GaN and silicon carbide", "design": {"channel": "GaN", "host": "Sn", "guest": "Al", "share": 0.1, "nitrogen": 0}, "what": "one periodic stack of amorphous Sn₀.₉Al₀.₁O₁.₉₅ and GaN(0001), with two interfaces", "formula": "Al4Ga120Sn36H18N120O87", "method": "Quenched from the melt with the learned potential PET-MAD, and partly relaxed in r²SCAN with the channel's inner planes held. The barriers use this stack's line-up, HSE06 edges for the channel, and dielectric-dependent PBE0 edges for the vibrating glass. The channel is two mirrored halves, whose backs are capped with hydrogen and face each other across a gap.", "check_against_measurements": {"summary": "Barriers for holes were compared with 18 photoemission values from three groups, mostly of simple oxides on GaN. A change of insulator within one group's values was 0.63 eV off, against 1.03 eV for predicting no change, but among the metal oxides alone it was hardly better than predicting no change. Barriers for electrons failed the same check (1.6 eV off, no better than no change), and oxynitrides, the interface's own dipole and the other properties are unchecked.", "properties": {"barrier for holes": {"bar": "missed, with an error in a change of 0.63 eV, where 0.5 was allowed and predicting no change gives 1.03", "least_change_taken_as_resolved": "0.65 eV"}}, "failed": {"barrier for electrons": "an error in a change of 1.63 eV, against a bar of 0.50 and 1.60 for predicting no change"}}, "known_limit": "Against 12 measured cases on GaN and SiC, ten of this method's conduction edges were within about 0.8 eV, as often high as low. MgO's was about 3 eV too low, and that of an oxide of Al and Ti 1.5 eV too high. So a change in the barrier for electrons between insulators was no better than predicting none.", "caveats": ["By our own rule, a cell is partly crystallised if its cations' strongest Bragg peak is over half a perfect crystal's. Glassy ones have 0.15 to 0.4 of it, and some lie between.", "The hybrid's gaps of these glasses can miss those of real films by about 2 eV either way. Silica's is 9.9 eV against a measured 8.9 (Afanas'ev and Stesmans, 2000), and MgO's barriers on GaN are 2.3 eV for holes and 0.1 for electrons, against a measured 1.2 and 2.8 (Supardan and colleagues, 2019)."], "quench_ps": 13.8, "partly_crystallised": false, "strongest_bragg_peak_of_the_cations": 0.239, "barriers_ev": {"electrons": -0.578, "holes": 0.674}, "r2scan_gap_at_one_k_point_ev": 1.767, "largest_force_left_ev_angstrom": 0.227, "structure_from_learned_potential": {"lattice_angstrom": [[9.567, 5.524, 0.0], [-9.567, 5.524, 0.0], [0.0, 0.0, 46.882]], "sites_fractional": [["Ga", 0.9981, 0.4997, 0.5981], ["Ga", 0.1641, 0.83, 0.6018], ["Ga", 0.001, 0.0005, 0.5989], ["Ga", 0.1658, 0.331, 0.5969], ["Ga", 0.333, 0.6692, 0.5992], ["Ga", 0.3314, 0.1637, 0.5993], ["Ga", 0.4984, 0.4958, 0.5963], ["Ga", 0.6659, 0.8301, 0.5971], ["Ga", 0.5043, 0.9997, 0.6017], ["Ga", 0.6679, 0.328, 0.5972], ["Ga", 0.8288, 0.6611, 0.5955], ["Ga", 0.8314, 0.1623, 0.5982], ["N", 0.1656, 0.6673, 0.5854], ["N", 0.3335, 0.9955, 0.5875], ["N", 0.1669, 0.1646, 0.5838], ["N", 0.3321, 0.5016, 0.585], ["N", 0.4995, 0.834, 0.5851], ["N", 0.4994, 0.3281, 0.5846], ["N", 0.6629, 0.663, 0.5828], ["N", 0.8339, 0.9962, 0.5844], ["N", 0.6648, 0.1601, 0.5843], ["N", 0.8323, 0.4958, 0.5833], ["N", 0.0002, 0.8318, 0.5859], ["N", 0.9986, 0.3325, 0.585], ["Ga", 0.1666, 0.6674, 0.5437], ["Ga", 0.3337, 0.9989, 0.5446], ["Ga", 0.1669, 0.1661, 0.5429], ["Ga", 0.3331, 0.5009, 0.5431], ["Ga", 0.4998, 0.8341, 0.5436], ["Ga", 0.4998, 0.3321, 0.5431], ["Ga", 0.6661, 0.6665, 0.5421], ["Ga", 0.8337, 0.9995, 0.5431], ["Ga", 0.6659, 0.1649, 0.5432], ["Ga", 0.8332, 0.499, 0.5424], ["Ga", 0.0011, 0.8339, 0.5437], ["Ga", 0.9994, 0.3333, 0.5433], ["N", 0.0, 0.5, 0.5294], ["N", 0.1667, 0.8333, 0.5294], ["N", 0.0, 0.0, 0.5294], ["N", 0.1667, 0.3333, 0.5294], ["N", 0.3333, 0.6667, 0.5294], ["N", 0.3333, 0.1667, 0.5294], ["N", 0.5, 0.5, 0.5294], ["N", 0.6667, 0.8333, 0.5294], ["N", 0.5, 0.0, 0.5294], ["N", 0.6667, 0.3333, 0.5294], ["N", 0.8333, 0.6667, 0.5294], ["N", 0.8333, 0.1667, 0.5294], ["Ga", 0.0, 0.5, 0.4877], ["Ga", 0.1667, 0.8333, 0.4877], ["Ga", 0.0, 0.0, 0.4877], ["Ga", 0.1667, 0.3333, 0.4877], ["Ga", 0.3333, 0.6667, 0.4877], ["Ga", 0.3333, 0.1667, 0.4877], ["Ga", 0.5, 0.5, 0.4877], ["Ga", 0.6667, 0.8333, 0.4877], ["Ga", 0.5, 0.0, 0.4877], ["Ga", 0.6667, 0.3333, 0.4877], ["Ga", 0.8333, 0.6667, 0.4877], ["Ga", 0.8333, 0.1667, 0.4877], ["N", 0.1667, 0.6667, 0.474], ["N", 0.3333, 1.0, 0.474], ["N", 0.1667, 0.1667, 0.474], ["N", 0.3333, 0.5, 0.474], ["N", 0.5, 0.8333, 0.474], ["N", 0.5, 0.3333, 0.474], ["N", 0.6667, 0.6667, 0.474], ["N", 0.8333, 1.0, 0.474], ["N", 0.6667, 0.1667, 0.474], ["N", 0.8333, 0.5, 0.474], ["N", 0.0, 0.8333, 0.474], ["N", 1.0, 0.3333, 0.474], ["Ga", 0.1667, 0.6667, 0.4323], ["Ga", 0.3333, 1.0, 0.4323], ["Ga", 0.1667, 0.1667, 0.4323], ["Ga", 0.3333, 0.5, 0.4323], ["Ga", 0.5, 0.8333, 0.4323], ["Ga", 0.5, 0.3333, 0.4323], ["Ga", 0.6667, 0.6667, 0.4323], ["Ga", 0.8333, 1.0, 0.4323], ["Ga", 0.6667, 0.1667, 0.4323], ["Ga", 0.8333, 0.5, 0.4323], ["Ga", 0.0, 0.8333, 0.4323], ["Ga", 1.0, 0.3333, 0.4323], ["N", 0.0, 0.5, 0.4186], ["N", 0.1667, 0.8333, 0.4186], ["N", 0.0, 0.0, 0.4186], ["N", 0.1667, 0.3333, 0.4186], ["N", 0.3333, 0.6667, 0.4186], ["N", 0.3333, 0.1667, 0.4186], ["N", 0.5, 0.5, 0.4186], ["N", 0.6667, 0.8333, 0.4186], ["N", 0.5, 0.0, 0.4186], ["N", 0.6667, 0.3333, 0.4186], ["N", 0.8333, 0.6667, 0.4186], ["N", 0.8333, 0.1667, 0.4186], ["Ga", 0.0, 0.5, 0.3769], ["Ga", 0.1667, 0.8333, 0.3769], ["Ga", 0.0, 0.0, 0.3769], ["Ga", 0.1667, 0.3333, 0.3769], ["Ga", 0.3333, 0.6667, 0.3769], ["Ga", 0.3333, 0.1667, 0.3769], ["Ga", 0.5, 0.5, 0.3769], ["Ga", 0.6667, 0.8333, 0.3769], ["Ga", 0.5, 0.0, 0.3769], ["Ga", 0.6667, 0.3333, 0.3769], ["Ga", 0.8333, 0.6667, 0.3769], ["Ga", 0.8333, 0.1667, 0.3769], ["N", 0.1667, 0.6667, 0.3632], ["N", 0.3333, 1.0, 0.3632], ["N", 0.1667, 0.1667, 0.3632], ["N", 0.3333, 0.5, 0.3632], ["N", 0.5, 0.8333, 0.3632], ["N", 0.5, 0.3333, 0.3632], ["N", 0.6667, 0.6667, 0.3632], ["N", 0.8333, 1.0, 0.3632], ["N", 0.6667, 0.1667, 0.3632], ["N", 0.8333, 0.5, 0.3632], ["N", 0.0, 0.8333, 0.3632], ["N", 1.0, 0.3333, 0.3632], ["H", 0.3333, 1.0, 0.3415], ["H", 0.1667, 0.1667, 0.3415], ["H", 0.3333, 0.5, 0.3415], ["H", 0.5, 0.8333, 0.3415], ["H", 0.6667, 0.6667, 0.3415], ["H", 0.6667, 0.1667, 0.3415], ["H", 0.8333, 0.5, 0.3415], ["H", 0.0, 0.8333, 0.3415], ["H", 1.0, 0.3333, 0.3415], ["Ga", 0.0046, 0.5047, 0.003], ["Ga", 0.1663, 0.8313, 0.0006], ["Ga", 0.0009, 0.0004, 0.0011], ["Ga", 0.1663, 0.3315, 0.998], ["Ga", 0.3323, 0.6661, 0.0002], ["Ga", 0.3332, 0.1655, 0.9992], ["Ga", 0.4994, 0.5016, 0.9979], ["Ga", 0.6656, 0.8331, 0.0004], ["Ga", 0.502, 0.0021, 0.9994], ["Ga", 0.6746, 0.3373, 0.9973], ["Ga", 0.8297, 0.6675, 0.0006], ["Ga", 0.8337, 0.1675, 0.0002], ["N", 0.1719, 0.6717, 0.0156], ["N", 0.3341, 0.9999, 0.0133], ["N", 0.1681, 0.1664, 0.0137], ["N", 0.3316, 0.4973, 0.0131], ["N", 0.5015, 0.8366, 0.0136], ["N", 0.5036, 0.3336, 0.0112], ["N", 0.6634, 0.6663, 0.0142], ["N", 0.8338, 0.0008, 0.0137], ["N", 0.6681, 0.1695, 0.0132], ["N", 0.8334, 0.5023, 0.0138], ["N", 0.9996, 0.8327, 0.0139], ["N", 0.0003, 0.3327, 0.0135], ["Ga", 0.1683, 0.668, 0.0562], ["Ga", 0.3337, 0.0002, 0.0549], ["Ga", 0.1674, 0.1671, 0.0551], ["Ga", 0.3332, 0.4993, 0.0546], ["Ga", 0.5002, 0.834, 0.055], ["Ga", 0.501, 0.3337, 0.0539], ["Ga", 0.6657, 0.6663, 0.0553], ["Ga", 0.8332, 0.0, 0.0553], ["Ga", 0.6668, 0.1674, 0.0548], ["Ga", 0.8324, 0.4998, 0.0553], ["Ga", 0.0001, 0.8331, 0.0554], ["Ga", 0.0006, 0.3326, 0.0551], ["N", 0.0, 0.5, 0.0691], ["N", 0.1667, 0.8333, 0.0691], ["N", 0.0, 0.0, 0.0691], ["N", 0.1667, 0.3333, 0.0691], ["N", 0.3333, 0.6667, 0.0691], ["N", 0.3333, 0.1667, 0.0691], ["N", 0.5, 0.5, 0.0691], ["N", 0.6667, 0.8333, 0.0691], ["N", 0.5, 0.0, 0.0691], ["N", 0.6667, 0.3333, 0.0691], ["N", 0.8333, 0.6667, 0.0691], ["N", 0.8333, 0.1667, 0.0691], ["Ga", 0.0, 0.5, 0.1108], ["Ga", 0.1667, 0.8333, 0.1108], ["Ga", 0.0, 0.0, 0.1108], ["Ga", 0.1667, 0.3333, 0.1108], ["Ga", 0.3333, 0.6667, 0.1108], ["Ga", 0.3333, 0.1667, 0.1108], ["Ga", 0.5, 0.5, 0.1108], ["Ga", 0.6667, 0.8333, 0.1108], ["Ga", 0.5, 0.0, 0.1108], ["Ga", 0.6667, 0.3333, 0.1108], ["Ga", 0.8333, 0.6667, 0.1108], ["Ga", 0.8333, 0.1667, 0.1108], ["N", 0.1667, 0.6667, 0.1245], ["N", 0.3333, 1.0, 0.1245], ["N", 0.1667, 0.1667, 0.1245], ["N", 0.3333, 0.5, 0.1245], ["N", 0.5, 0.8333, 0.1245], ["N", 0.5, 0.3333, 0.1245], ["N", 0.6667, 0.6667, 0.1245], ["N", 0.8333, 1.0, 0.1245], ["N", 0.6667, 0.1667, 0.1245], ["N", 0.8333, 0.5, 0.1245], ["N", 0.0, 0.8333, 0.1245], ["N", 1.0, 0.3333, 0.1245], ["Ga", 0.1667, 0.6667, 0.1662], ["Ga", 0.3333, 1.0, 0.1662], ["Ga", 0.1667, 0.1667, 0.1662], ["Ga", 0.3333, 0.5, 0.1662], ["Ga", 0.5, 0.8333, 0.1662], ["Ga", 0.5, 0.3333, 0.1662], ["Ga", 0.6667, 0.6667, 0.1662], ["Ga", 0.8333, 1.0, 0.1662], ["Ga", 0.6667, 0.1667, 0.1662], ["Ga", 0.8333, 0.5, 0.1662], ["Ga", 0.0, 0.8333, 0.1662], ["Ga", 1.0, 0.3333, 0.1662], ["N", 0.0, 0.5, 0.1798], ["N", 0.1667, 0.8333, 0.1798], ["N", 0.0, 0.0, 0.1798], ["N", 0.1667, 0.3333, 0.1798], ["N", 0.3333, 0.6667, 0.1798], ["N", 0.3333, 0.1667, 0.1798], ["N", 0.5, 0.5, 0.1798], ["N", 0.6667, 0.8333, 0.1798], ["N", 0.5, 0.0, 0.1798], ["N", 0.6667, 0.3333, 0.1798], ["N", 0.8333, 0.6667, 0.1798], ["N", 0.8333, 0.1667, 0.1798], ["Ga", 0.0, 0.5, 0.2216], ["Ga", 0.1667, 0.8333, 0.2216], ["Ga", 0.0, 0.0, 0.2216], ["Ga", 0.1667, 0.3333, 0.2216], ["Ga", 0.3333, 0.6667, 0.2216], ["Ga", 0.3333, 0.1667, 0.2216], ["Ga", 0.5, 0.5, 0.2216], ["Ga", 0.6667, 0.8333, 0.2216], ["Ga", 0.5, 0.0, 0.2216], ["Ga", 0.6667, 0.3333, 0.2216], ["Ga", 0.8333, 0.6667, 0.2216], ["Ga", 0.8333, 0.1667, 0.2216], ["N", 0.1667, 0.6667, 0.2352], ["N", 0.3333, 1.0, 0.2352], ["N", 0.1667, 0.1667, 0.2352], ["N", 0.3333, 0.5, 0.2352], ["N", 0.5, 0.8333, 0.2352], ["N", 0.5, 0.3333, 0.2352], ["N", 0.6667, 0.6667, 0.2352], ["N", 0.8333, 1.0, 0.2352], ["N", 0.6667, 0.1667, 0.2352], ["N", 0.8333, 0.5, 0.2352], ["N", 0.0, 0.8333, 0.2352], ["N", 1.0, 0.3333, 0.2352], ["H", 0.3333, 1.0, 0.257], ["H", 0.1667, 0.1667, 0.257], ["H", 0.3333, 0.5, 0.257], ["H", 0.5, 0.8333, 0.257], ["H", 0.6667, 0.6667, 0.257], ["H", 0.6667, 0.1667, 0.257], ["H", 0.8333, 0.5, 0.257], ["H", 0.0, 0.8333, 0.257], ["H", 1.0, 0.3333, 0.257], ["O", 0.193, 0.2878, 0.6888], ["O", 0.9763, 0.0459, 0.6912], ["O", 0.4679, 0.3816, 0.6931], ["O", 0.7809, 0.6247, 0.633], ["Sn", 0.5029, 0.9536, 0.8064], ["O", 0.1264, 0.0923, 0.8496], ["O", 0.934, 0.6385, 0.915], ["O", 0.9557, 0.5758, 0.6889], ["Al", 0.4357, 0.2283, 0.7794], ["O", 0.145, 0.8252, 0.643], ["O", 0.6379, 0.5459, 0.9027], ["O", 0.4869, 0.9422, 0.7576], ["O", 0.6791, 0.8378, 0.9607], ["O", 0.1827, 0.5104, 0.6802], ["Sn", 0.3296, 0.996, 0.9353], ["Sn", 0.1483, 0.2564, 0.8247], ["Sn", 0.4998, 0.8195, 0.6634], ["Sn", 0.2016, 0.4519, 0.7188], ["Sn", 0.8187, 0.9671, 0.719], ["Sn", 0.9885, 0.8187, 0.9383], ["Sn", 0.8611, 0.6596, 0.7144], ["O", 0.7768, 0.0974, 0.7356], ["Sn", 0.1491, 0.6575, 0.6664], ["O", 0.0134, 0.0202, 0.6383], ["Sn", 0.8063, 0.4835, 0.6588], ["O", 0.3715, 0.2436, 0.7444], ["O", 0.3633, 0.6857, 0.9627], ["O", 0.1489, 0.9869, 0.9159], ["O", 0.7863, 0.2938, 0.8301], ["O", 0.2664, 0.1789, 0.8006], ["O", 0.2152, 0.9469, 0.7476], ["O", 0.1443, 0.573, 0.7388], ["O", 0.8461, 0.3245, 0.7706], ["Sn", 0.1038, 0.9583, 0.6672], ["O", 0.8495, 0.3141, 0.9095], ["Sn", 0.5471, 0.2852, 0.7184], ["O", 0.3215, 0.3061, 0.9058], ["O", 0.3938, 0.5551, 0.7341], ["O", 0.443, 0.2353, 0.8538], ["Sn", 0.9298, 0.4744, 0.9348], ["O", 0.5534, 0.7113, 0.8522], ["O", 0.2528, 0.0848, 0.6941], ["Al", 0.6563, 0.1111, 0.756], ["O", 0.9537, 0.6627, 0.7518], ["O", 0.9917, 0.9941, 0.9608], ["Sn", 0.6351, 0.3322, 0.8337], ["O", 0.6662, 0.9604, 0.6863], ["O", 0.8941, 0.2613, 0.6852], ["O", 0.3397, 0.762, 0.8082], ["O", 0.7192, 0.5501, 0.8371], ["O", 0.1195, 0.2792, 0.7415], ["O", 0.8049, 0.9784, 0.8614], ["Sn", 0.3575, 0.9286, 0.7257], ["Sn", 0.0275, 0.8559, 0.771], ["O", 0.1613, 0.8456, 0.9608], ["Sn", 0.3175, 0.6792, 0.9235], ["O", 0.6684, 0.4976, 0.7331], ["O", 0.509, 0.0919, 0.7044], ["O", 0.9918, 0.2176, 0.8013], ["Al", 0.8443, 0.2316, 0.8023], ["Sn", 0.1504, 0.7239, 0.8328], ["O", 0.1323, 0.872, 0.8066], ["O", 0.8109, 0.1455, 0.9603], ["O", 0.4937, 0.4834, 0.6361], ["O", 0.3114, 0.1459, 0.9594], ["Sn", 0.998, 0.5137, 0.7665], ["O", 0.8215, 0.6817, 0.9615], ["O", 0.6383, 0.7882, 0.6352], ["O", 0.6963, 0.3115, 0.6353], ["Sn", 0.2756, 0.0558, 0.832], ["O", 0.3318, 0.853, 0.9107], ["Sn", 0.1803, 0.1851, 0.9343], ["O", 0.5236, 0.6579, 0.7937], ["Sn", 0.6652, 0.6095, 0.8015], ["Sn", 0.6711, 0.1718, 0.9327], ["O", 0.6974, 0.3269, 0.6885], ["Sn", 0.6105, 0.8833, 0.8747], ["Sn", 0.0062, 0.2035, 0.6629], ["O", 0.7311, 0.3485, 0.9581], ["O", 0.5035, 0.0358, 0.9601], ["Sn", 0.8187, 0.6007, 0.8765], ["O", 0.9948, 0.9879, 0.7463], ["O", 0.9932, 0.528, 0.6369], ["O", 0.8355, 0.1438, 0.6366], ["O", 0.836, 0.7693, 0.788], ["O", 0.5216, 0.658, 0.6783], ["O", 0.0561, 0.2878, 0.86], ["O", 0.5387, 0.0025, 0.6417], ["Sn", 0.8296, 0.0026, 0.9373], ["O", 0.1724, 0.322, 0.636], ["O", 0.51, 0.5078, 0.9593], ["Sn", 0.967, 0.98, 0.8765], ["O", 0.6908, 0.3827, 0.8767], ["O", 0.0508, 0.5529, 0.9663], ["O", 0.3182, 0.1591, 0.6384], ["O", 0.5072, 0.7193, 0.9091], ["O", 0.9822, 0.5769, 0.8606], ["O", 0.0197, 0.83, 0.699], ["Sn", 0.5007, 0.3304, 0.8937], ["Sn", 0.5543, 0.5774, 0.7141], ["O", 0.4992, 0.1659, 0.9141], ["O", 0.3281, 0.4263, 0.8272], ["O", 0.575, 0.216, 0.7564], ["O", 0.8258, 0.8339, 0.916], ["O", 0.6801, 0.0119, 0.9119], ["O", 0.5452, 0.976, 0.848], ["O", 0.741, 0.7618, 0.7241], ["O", 0.9428, 0.7981, 0.8661], ["O", 0.2322, 0.6097, 0.8537], ["O", 0.3259, 0.7073, 0.6379], ["Al", 0.6396, 0.6414, 0.652], ["O", 0.2567, 0.899, 0.8548], ["Sn", 0.0537, 0.4501, 0.8718], ["Sn", 0.6958, 0.1531, 0.6701], ["Sn", 0.1732, 0.1444, 0.7267], ["O", 0.9983, 0.1137, 0.9104], ["O", 0.693, 0.0729, 0.7913], ["O", 0.1455, 0.3041, 0.9598], ["Sn", 0.3909, 0.6243, 0.8269], ["Sn", 0.6321, 0.6654, 0.9351], ["O", 0.4494, 0.1044, 0.8058], ["Sn", 0.3402, 0.324, 0.6594], ["O", 0.1264, 0.5222, 0.9117], ["O", 0.569, 0.3898, 0.7969], ["O", 0.051, 0.5676, 0.8056], ["O", 0.7181, 0.5957, 0.6813], ["O", 0.3279, 0.8056, 0.6908]]}, "structure_after_r2scan": {"lattice_angstrom": [[9.567, 5.524, 0.0], [-9.567, 5.524, 0.0], [0.0, 0.0, 46.882]], "sites_fractional": [["Ga", 0.9998, 0.5014, 0.5988], ["Ga", 0.1659, 0.8305, 0.601], ["Ga", 0.0021, 0.0018, 0.5997], ["Ga", 0.1666, 0.3333, 0.5975], ["Ga", 0.334, 0.6699, 0.5998], ["Ga", 0.332, 0.1645, 0.6], ["Ga", 0.5003, 0.4981, 0.5962], ["Ga", 0.6672, 0.832, 0.5971], ["Ga", 0.505, 0.0013, 0.6009], ["Ga", 0.6713, 0.3299, 0.5969], ["Ga", 0.8303, 0.6625, 0.5955], ["Ga", 0.8335, 0.1633, 0.598], ["N", 0.1674, 0.6677, 0.5855], ["N", 0.3345, 0.9981, 0.5873], ["N", 0.1682, 0.1665, 0.5846], ["N", 0.3334, 0.5027, 0.5852], ["N", 0.4998, 0.8345, 0.5853], ["N", 0.5006, 0.3289, 0.5853], ["N", 0.6644, 0.6649, 0.5829], ["N", 0.836, 0.9972, 0.5845], ["N", 0.6667, 0.1613, 0.5842], ["N", 0.835, 0.498, 0.5833], ["N", 0.0015, 0.8337, 0.5861], ["N", 0.9998, 0.3342, 0.5853], ["Ga", 0.1668, 0.6672, 0.5437], ["Ga", 0.3338, 0.9996, 0.5444], ["Ga", 0.1669, 0.1663, 0.5432], ["Ga", 0.333, 0.5011, 0.5432], ["Ga", 0.4996, 0.8339, 0.5436], ["Ga", 0.4998, 0.332, 0.5433], ["Ga", 0.6663, 0.6668, 0.5421], ["Ga", 0.8342, 0.9996, 0.5431], ["Ga", 0.6662, 0.1651, 0.543], ["Ga", 0.8339, 0.4995, 0.5424], ["Ga", 0.0011, 0.8343, 0.5437], ["Ga", 0.9997, 0.3338, 0.5434], ["N", 0.0, 0.5, 0.5294], ["N", 0.1667, 0.8333, 0.5294], ["N", 0.0, 0.0, 0.5294], ["N", 0.1667, 0.3333, 0.5294], ["N", 0.3333, 0.6667, 0.5294], ["N", 0.3333, 0.1667, 0.5294], ["N", 0.5, 0.5, 0.5294], ["N", 0.6667, 0.8333, 0.5294], ["N", 0.5, 0.0, 0.5294], ["N", 0.6667, 0.3333, 0.5294], ["N", 0.8333, 0.6667, 0.5294], ["N", 0.8333, 0.1667, 0.5294], ["Ga", 0.0, 0.5, 0.4877], ["Ga", 0.1667, 0.8333, 0.4877], ["Ga", 0.0, 0.0, 0.4877], ["Ga", 0.1667, 0.3333, 0.4877], ["Ga", 0.3333, 0.6667, 0.4877], ["Ga", 0.3333, 0.1667, 0.4877], ["Ga", 0.5, 0.5, 0.4877], ["Ga", 0.6667, 0.8333, 0.4877], ["Ga", 0.5, 0.0, 0.4877], ["Ga", 0.6667, 0.3333, 0.4877], ["Ga", 0.8333, 0.6667, 0.4877], ["Ga", 0.8333, 0.1667, 0.4877], ["N", 0.1667, 0.6667, 0.474], ["N", 0.3333, 1.0, 0.474], ["N", 0.1667, 0.1667, 0.474], ["N", 0.3333, 0.5, 0.474], ["N", 0.5, 0.8333, 0.474], ["N", 0.5, 0.3333, 0.474], ["N", 0.6667, 0.6667, 0.474], ["N", 0.8333, 1.0, 0.474], ["N", 0.6667, 0.1667, 0.474], ["N", 0.8333, 0.5, 0.474], ["N", 0.0, 0.8333, 0.474], ["N", 1.0, 0.3333, 0.474], ["Ga", 0.1667, 0.6667, 0.4323], ["Ga", 0.3333, 1.0, 0.4323], ["Ga", 0.1667, 0.1667, 0.4323], ["Ga", 0.3333, 0.5, 0.4323], ["Ga", 0.5, 0.8333, 0.4323], ["Ga", 0.5, 0.3333, 0.4323], ["Ga", 0.6667, 0.6667, 0.4323], ["Ga", 0.8333, 1.0, 0.4323], ["Ga", 0.6667, 0.1667, 0.4323], ["Ga", 0.8333, 0.5, 0.4323], ["Ga", 0.0, 0.8333, 0.4323], ["Ga", 1.0, 0.3333, 0.4323], ["N", 0.0, 0.5, 0.4186], ["N", 0.1667, 0.8333, 0.4186], ["N", 0.0, 0.0, 0.4186], ["N", 0.1667, 0.3333, 0.4186], ["N", 0.3333, 0.6667, 0.4186], ["N", 0.3333, 0.1667, 0.4186], ["N", 0.5, 0.5, 0.4186], ["N", 0.6667, 0.8333, 0.4186], ["N", 0.5, 0.0, 0.4186], ["N", 0.6667, 0.3333, 0.4186], ["N", 0.8333, 0.6667, 0.4186], ["N", 0.8333, 0.1667, 0.4186], ["Ga", 0.0, 0.5, 0.3769], ["Ga", 0.1667, 0.8333, 0.3769], ["Ga", 0.0, 0.0, 0.3769], ["Ga", 0.1667, 0.3333, 0.3769], ["Ga", 0.3333, 0.6667, 0.3769], ["Ga", 0.3333, 0.1667, 0.3769], ["Ga", 0.5, 0.5, 0.3769], ["Ga", 0.6667, 0.8333, 0.3769], ["Ga", 0.5, 0.0, 0.3769], ["Ga", 0.6667, 0.3333, 0.3769], ["Ga", 0.8333, 0.6667, 0.3769], ["Ga", 0.8333, 0.1667, 0.3769], ["N", 0.1667, 0.6667, 0.3632], ["N", 0.3333, 1.0, 0.3632], ["N", 0.1667, 0.1667, 0.3632], ["N", 0.3333, 0.5, 0.3632], ["N", 0.5, 0.8333, 0.3632], ["N", 0.5, 0.3333, 0.3632], ["N", 0.6667, 0.6667, 0.3632], ["N", 0.8333, 1.0, 0.3632], ["N", 0.6667, 0.1667, 0.3632], ["N", 0.8333, 0.5, 0.3632], ["N", 0.0, 0.8333, 0.3632], ["N", 1.0, 0.3333, 0.3632], ["H", 0.3333, 1.0, 0.3415], ["H", 0.1667, 0.1667, 0.3415], ["H", 0.3333, 0.5, 0.3415], ["H", 0.5, 0.8333, 0.3415], ["H", 0.6667, 0.6667, 0.3415], ["H", 0.6667, 0.1667, 0.3415], ["H", 0.8333, 0.5, 0.3415], ["H", 0.0, 0.8333, 0.3415], ["H", 1.0, 0.3333, 0.3415], ["Ga", 0.0039, 0.5049, 0.003], ["Ga", 0.1657, 0.8319, 0.0008], ["Ga", 0.9999, 0.0012, 0.001], ["Ga", 0.1653, 0.3317, 0.998], ["Ga", 0.3321, 0.6661, 0.0006], ["Ga", 0.3324, 0.1661, 0.9993], ["Ga", 0.4984, 0.5011, 0.9986], ["Ga", 0.6651, 0.834, 0.0008], ["Ga", 0.501, 0.0029, 0.9994], ["Ga", 0.6733, 0.3373, 0.9976], ["Ga", 0.8289, 0.6679, 0.0011], ["Ga", 0.8324, 0.1673, 0.9999], ["N", 0.1712, 0.6718, 0.0155], ["N", 0.3335, 0.0005, 0.0133], ["N", 0.1672, 0.1667, 0.0136], ["N", 0.3306, 0.497, 0.0133], ["N", 0.5008, 0.8373, 0.0136], ["N", 0.5029, 0.3334, 0.0115], ["N", 0.6628, 0.6672, 0.0143], ["N", 0.8334, 0.0016, 0.0137], ["N", 0.6675, 0.1695, 0.0131], ["N", 0.8326, 0.5024, 0.0138], ["N", 0.9992, 0.8338, 0.0138], ["N", 0.9992, 0.3327, 0.0133], ["Ga", 0.1681, 0.6681, 0.0562], ["Ga", 0.3336, 0.0002, 0.055], ["Ga", 0.1672, 0.1673, 0.0551], ["Ga", 0.3328, 0.4991, 0.0548], ["Ga", 0.5, 0.8342, 0.0551], ["Ga", 0.5009, 0.3336, 0.0542], ["Ga", 0.6656, 0.6664, 0.0555], ["Ga", 0.8333, 0.0003, 0.0554], ["Ga", 0.6667, 0.1674, 0.0549], ["Ga", 0.8323, 0.4998, 0.0554], ["Ga", 0.0, 0.8334, 0.0555], ["Ga", 0.0004, 0.3326, 0.0551], ["N", 0.0, 0.5, 0.0691], ["N", 0.1667, 0.8333, 0.0691], ["N", 0.0, 0.0, 0.0691], ["N", 0.1667, 0.3333, 0.0691], ["N", 0.3333, 0.6667, 0.0691], ["N", 0.3333, 0.1667, 0.0691], ["N", 0.5, 0.5, 0.0691], ["N", 0.6667, 0.8333, 0.0691], ["N", 0.5, 0.0, 0.0691], ["N", 0.6667, 0.3333, 0.0691], ["N", 0.8333, 0.6667, 0.0691], ["N", 0.8333, 0.1667, 0.0691], ["Ga", 0.0, 0.5, 0.1108], ["Ga", 0.1667, 0.8333, 0.1108], ["Ga", 0.0, 0.0, 0.1108], ["Ga", 0.1667, 0.3333, 0.1108], ["Ga", 0.3333, 0.6667, 0.1108], ["Ga", 0.3333, 0.1667, 0.1108], ["Ga", 0.5, 0.5, 0.1108], ["Ga", 0.6667, 0.8333, 0.1108], ["Ga", 0.5, 0.0, 0.1108], ["Ga", 0.6667, 0.3333, 0.1108], ["Ga", 0.8333, 0.6667, 0.1108], ["Ga", 0.8333, 0.1667, 0.1108], ["N", 0.1667, 0.6667, 0.1245], ["N", 0.3333, 1.0, 0.1245], ["N", 0.1667, 0.1667, 0.1245], ["N", 0.3333, 0.5, 0.1245], ["N", 0.5, 0.8333, 0.1245], ["N", 0.5, 0.3333, 0.1245], ["N", 0.6667, 0.6667, 0.1245], ["N", 0.8333, 1.0, 0.1245], ["N", 0.6667, 0.1667, 0.1245], ["N", 0.8333, 0.5, 0.1245], ["N", 0.0, 0.8333, 0.1245], ["N", 1.0, 0.3333, 0.1245], ["Ga", 0.1667, 0.6667, 0.1662], ["Ga", 0.3333, 1.0, 0.1662], ["Ga", 0.1667, 0.1667, 0.1662], ["Ga", 0.3333, 0.5, 0.1662], ["Ga", 0.5, 0.8333, 0.1662], ["Ga", 0.5, 0.3333, 0.1662], ["Ga", 0.6667, 0.6667, 0.1662], ["Ga", 0.8333, 1.0, 0.1662], ["Ga", 0.6667, 0.1667, 0.1662], ["Ga", 0.8333, 0.5, 0.1662], ["Ga", 0.0, 0.8333, 0.1662], ["Ga", 1.0, 0.3333, 0.1662], ["N", 0.0, 0.5, 0.1798], ["N", 0.1667, 0.8333, 0.1798], ["N", 0.0, 0.0, 0.1798], ["N", 0.1667, 0.3333, 0.1798], ["N", 0.3333, 0.6667, 0.1798], ["N", 0.3333, 0.1667, 0.1798], ["N", 0.5, 0.5, 0.1798], ["N", 0.6667, 0.8333, 0.1798], ["N", 0.5, 0.0, 0.1798], ["N", 0.6667, 0.3333, 0.1798], ["N", 0.8333, 0.6667, 0.1798], ["N", 0.8333, 0.1667, 0.1798], ["Ga", 0.0, 0.5, 0.2216], ["Ga", 0.1667, 0.8333, 0.2216], ["Ga", 0.0, 0.0, 0.2216], ["Ga", 0.1667, 0.3333, 0.2216], ["Ga", 0.3333, 0.6667, 0.2216], ["Ga", 0.3333, 0.1667, 0.2216], ["Ga", 0.5, 0.5, 0.2216], ["Ga", 0.6667, 0.8333, 0.2216], ["Ga", 0.5, 0.0, 0.2216], ["Ga", 0.6667, 0.3333, 0.2216], ["Ga", 0.8333, 0.6667, 0.2216], ["Ga", 0.8333, 0.1667, 0.2216], ["N", 0.1667, 0.6667, 0.2352], ["N", 0.3333, 1.0, 0.2352], ["N", 0.1667, 0.1667, 0.2352], ["N", 0.3333, 0.5, 0.2352], ["N", 0.5, 0.8333, 0.2352], ["N", 0.5, 0.3333, 0.2352], ["N", 0.6667, 0.6667, 0.2352], ["N", 0.8333, 1.0, 0.2352], ["N", 0.6667, 0.1667, 0.2352], ["N", 0.8333, 0.5, 0.2352], ["N", 0.0, 0.8333, 0.2352], ["N", 1.0, 0.3333, 0.2352], ["H", 0.3333, 1.0, 0.257], ["H", 0.1667, 0.1667, 0.257], ["H", 0.3333, 0.5, 0.257], ["H", 0.5, 0.8333, 0.257], ["H", 0.6667, 0.6667, 0.257], ["H", 0.6667, 0.1667, 0.257], ["H", 0.8333, 0.5, 0.257], ["H", 0.0, 0.8333, 0.257], ["H", 1.0, 0.3333, 0.257], ["O", 0.1898, 0.2608, 0.6878], ["O", 0.9653, 0.0474, 0.6942], ["O", 0.4698, 0.3923, 0.6931], ["O", 0.7797, 0.623, 0.6328], ["Sn", 0.4763, 0.9682, 0.8054], ["O", 0.1096, 0.1125, 0.8487], ["O", 0.9283, 0.6393, 0.9157], ["O", 0.9567, 0.5797, 0.69], ["Al", 0.438, 0.2583, 0.7795], ["O", 0.1564, 0.8294, 0.6417], ["O", 0.6326, 0.5494, 0.904], ["O", 0.4362, 0.9412, 0.7582], ["O", 0.6767, 0.8404, 0.9609], ["O", 0.1904, 0.5138, 0.6853], ["Sn", 0.3273, 0.9977, 0.9354], ["Sn", 0.1187, 0.2693, 0.8202], ["Sn", 0.5017, 0.8274, 0.6634], ["Sn", 0.2072, 0.4716, 0.7255], ["Sn", 0.8129, 0.9806, 0.7221], ["Sn", 0.9869, 0.8207, 0.9388], ["Sn", 0.8705, 0.6809, 0.7134], ["O", 0.7545, 0.1004, 0.7374], ["Sn", 0.1515, 0.6544, 0.6679], ["O", 0.0202, 0.0234, 0.6397], ["Sn", 0.8091, 0.4882, 0.6596], ["O", 0.3692, 0.2553, 0.7443], ["O", 0.3613, 0.6784, 0.9629], ["O", 0.1486, 0.9884, 0.9165], ["O", 0.7677, 0.3023, 0.8261], ["O", 0.2669, 0.2261, 0.8023], ["O", 0.1906, 0.9704, 0.7495], ["O", 0.1607, 0.6028, 0.7443], ["O", 0.8815, 0.3582, 0.7706], ["Sn", 0.1369, 0.9743, 0.6647], ["O", 0.843, 0.3144, 0.9094], ["Sn", 0.5518, 0.3005, 0.7197], ["O", 0.318, 0.3072, 0.907], ["O", 0.4052, 0.5672, 0.7363], ["O", 0.4364, 0.2638, 0.854], ["Sn", 0.9211, 0.4727, 0.9353], ["O", 0.4976, 0.6815, 0.8521], ["O", 0.2675, 0.0722, 0.6976], ["Al", 0.6042, 0.0954, 0.7504], ["O", 0.96, 0.6898, 0.7511], ["O", 0.9889, 0.9963, 0.9604], ["Sn", 0.6284, 0.3526, 0.8336], ["O", 0.6615, 0.973, 0.6863], ["O", 0.8987, 0.2722, 0.6835], ["O", 0.3038, 0.783, 0.8081], ["O", 0.7019, 0.5686, 0.8407], ["O", 0.1204, 0.2845, 0.7417], ["O", 0.7733, 0.9229, 0.8605], ["Sn", 0.321, 0.9417, 0.7239], ["Sn", 0.0055, 0.8652, 0.7745], ["O", 0.1601, 0.8457, 0.9609], ["Sn", 0.3116, 0.6786, 0.9243], ["O", 0.6763, 0.5108, 0.7321], ["O", 0.516, 0.0984, 0.7137], ["O", 0.9334, 0.1723, 0.8053], ["Al", 0.8179, 0.231, 0.7979], ["Sn", 0.1263, 0.7589, 0.8376], ["O", 0.1194, 0.9166, 0.8096], ["O", 0.807, 0.1431, 0.9598], ["O", 0.4963, 0.4906, 0.6361], ["O", 0.309, 0.1466, 0.9597], ["Sn", 0.0112, 0.5523, 0.7715], ["O", 0.8196, 0.6849, 0.9621], ["O", 0.6425, 0.7956, 0.6355], ["O", 0.7127, 0.317, 0.6346], ["Sn", 0.2682, 0.0911, 0.8325], ["O", 0.3296, 0.8531, 0.911], ["Sn", 0.1738, 0.1818, 0.9344], ["O", 0.5004, 0.672, 0.7943], ["Sn", 0.6442, 0.634, 0.8066], ["Sn", 0.6673, 0.1691, 0.9322], ["O", 0.6849, 0.3224, 0.6868], ["Sn", 0.5843, 0.8639, 0.8738], ["Sn", 0.0065, 0.198, 0.6643], ["O", 0.7256, 0.3462, 0.958], ["O", 0.5007, 0.0339, 0.9598], ["Sn", 0.8103, 0.6083, 0.8783], ["O", 0.9772, 0.9996, 0.749], ["O", 0.9984, 0.5324, 0.6379], ["O", 0.838, 0.1384, 0.6364], ["O", 0.8118, 0.778, 0.789], ["O", 0.5237, 0.6659, 0.6784], ["O", 0.0686, 0.3145, 0.8593], ["O", 0.5361, 0.0077, 0.641], ["Sn", 0.8238, 0.0007, 0.9362], ["O", 0.1728, 0.3313, 0.6368], ["O", 0.5096, 0.5064, 0.96], ["Sn", 0.9577, 0.981, 0.8745], ["O", 0.6856, 0.3879, 0.8767], ["O", 0.0452, 0.5529, 0.9661], ["O", 0.3167, 0.1626, 0.6401], ["O", 0.5017, 0.7186, 0.9099], ["O", 0.9611, 0.5762, 0.861], ["O", 0.0332, 0.8409, 0.6955], ["Sn", 0.498, 0.3347, 0.895], ["Sn", 0.5602, 0.5885, 0.7142], ["O", 0.496, 0.1669, 0.9139], ["O", 0.2045, 0.464, 0.8061], ["O", 0.5822, 0.2452, 0.7591], ["O", 0.8226, 0.8301, 0.9161], ["O", 0.6766, 0.0109, 0.9103], ["O", 0.5333, 0.9641, 0.8458], ["O", 0.7435, 0.7745, 0.7233], ["O", 0.9569, 0.8042, 0.8663], ["O", 0.2147, 0.6393, 0.8542], ["O", 0.3271, 0.7023, 0.6393], ["Al", 0.6433, 0.6489, 0.652], ["O", 0.2576, 0.9379, 0.8561], ["Sn", 0.0505, 0.4673, 0.8715], ["Sn", 0.7052, 0.1622, 0.6671], ["Sn", 0.1661, 0.1398, 0.7279], ["O", 0.9914, 0.1099, 0.909], ["O", 0.6582, 0.0804, 0.7871], ["O", 0.143, 0.304, 0.9597], ["Sn", 0.351, 0.6382, 0.8232], ["Sn", 0.6295, 0.6673, 0.9367], ["O", 0.438, 0.1311, 0.8066], ["Sn", 0.3418, 0.3385, 0.6595], ["O", 0.1208, 0.5266, 0.9118], ["O", 0.5606, 0.4192, 0.7984], ["O", 0.0029, 0.6411, 0.8062], ["O", 0.7243, 0.6073, 0.6811], ["O", 0.3182, 0.817, 0.6907]]}, "definitions": "The barrier for holes is the channel's valence edge less the insulator's, and that for electrons is the insulator's conduction edge less the channel's. By our own rule, the glass's valence edge passes over one filled level for every 20 anions, which in oxides usually puts it 0.2 to 0.7 eV under the highest, and with nitrogen can put it further. Its conduction edge passes over up to as many empty levels that are spread over fewer than ten atoms.", "run_times": ["r²SCAN and HSE06 on the channel's crystal (4 atoms): 11 s on 16 vCPUs (Intel Xeon).", "melt, quench and vibrations of the glass with PET-MAD, 6 runs (112 atoms): 1,582 to 2,910 s each on 4 vCPUs (AMD EPYC, Intel Xeon).", "r²SCAN relaxation of the glass in the DFT code, 6 runs (112 atoms): 161 to 542 s each on 16 vCPUs (AMD EPYC).", "levels of the glass in the DFT code, once with HSE06 and twice with dielectric-dependent PBE0, 6 runs (112 atoms): 300 to 754 s each on 16 vCPUs (AMD EPYC, Intel Xeon).", "melt and quench of the insulator on the channel with PET-MAD, 10 runs (295 atoms): 721 to 1,666 s each on 16 vCPUs (AMD EPYC, Intel Xeon).", "r²SCAN relaxation of the stack in the DFT code, 10 runs (385 atoms): 382 to 827 s each on 16 vCPUs (AMD EPYC, Intel Xeon)."]}